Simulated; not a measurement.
{"material": "amorphous SiO₂/largely crystalline HfO₂ with an oxide layer of 75% Sn and 25% Ag", "family": "dipole layers between amorphous silica and largely crystalline hafnia", "design": {"dopant": "Sn", "codopant": "Ag", "share": 25}, "added_cations_1e14_per_cm2": {"Ag": 1.81, "Sn": 5.44}, "method": "Learned potentials made this structure. NEP89 quenched the two films, and PET-MAD relaxed them, and then, with every mass set to 25 u, melted the middle of the stack at 5000 K, held it at 3200 K for 4.5 ps, cooled it to 1400 K in 9 ps and then to 100 K, and relaxed it. r²SCAN at 500 eV (PAW, Γ point, dipole correction) then relaxed it for up to 12 steps, towards 0.12 eV/Å. Atoms tagged 0 stayed where the potentials put them, and those tagged 2 moved as one body. The undoped stacks' and crystalline oxides' values were calculated beforehand in the DFT code, with the same PAW files. A threshold shift is the vacuum step of a blank, which is the same stack with a layer of HfO₂, less this stack's.", "check_against_measurements": "This method missed its check: for six elements, differences between mean shifts were 0.32 V off, where 0.25 was allowed and predicting no change gives 0.44. That supports a large change's direction, and not its size. The other quantities are unchecked. No measured shift was compared for Ag. No measured shift was compared for Sn.", "limits": "There is no silicon channel, gate metal or fixed charge, and the layer was put at the interface by hand. The potentials have no explicit long-range electrostatics. PET-MAD's energies favour large dipoles more than r²SCAN's do, so it probably exaggerates differences between layers. The slab's free faces can set its gap. The melt's height is fixed by an assumed volume for each oxide, which the added thickness mostly repeats.", "note": "This is one small glass. Its step scatters from glass to glass by 0.6 to 1.2 V, depending on the layer, so only the mean of many is a prediction. A state's shares are as the DFT code divides it among the atoms, and another division would give other shares.", "zero_of_the_shifts": "The blank only adds HfO₂ to HfO₂, which should shift nothing, yet its vacuum step lies 0.26 ± 0.05 V from that of the stack with no layer, for an unknown cause. So the zero of these shifts is unsure by about that much, and those from the blank were mostly more negative than the measured ones. This layer's mean shift is negative from the blank and positive from the stack with no layer, so the calculation doesn't show which way it moves a threshold.", "threshold_shift_of_all_cells_V": {"mean": -0.268, "standard_error": 0.071, "cells": 116, "mean_from_the_stack_with_no_layer": 0.018}, "r2SCAN": {"vacuum_step_hafnia_less_silica_eV": -1.113, "slab_gap_eV": 2.294, "highest_filled_state_shares": {"O": 0.37, "Si": 0.01, "Hf": 0.01, "Sn": 0.0, "Ag": 0.61}, "lowest_empty_state_shares": {"O": 0.57, "Si": 0.04, "Hf": 0.04, "Sn": 0.33, "Ag": 0.03}, "threshold_shift_V": -0.728, "largest_force_left_eV_per_angstrom": 0.103, "dopants": {"Ag": {"effective_coordination_number": 1.99, "oxygen_bond_angstrom": 2.194, "share_of_its_oxygens_on_Si": 0.67, "share_of_its_oxygens_on_Hf": 0.33}, "Sn": {"effective_coordination_number": 4.48, "oxygen_bond_angstrom": 1.995, "share_of_its_oxygens_on_Si": 0.54, "share_of_its_oxygens_on_Hf": 0.38}}, "Si_O_Si_bridges": 40, "oxygens_on_one_Si": 16, "O_O_bonds": 0}, "structure_from_the_learned_potentials": {"cell_angstrom": [10.5, 10.5, 29.0], "elements": "O Si O Si O O Si Si O Si O Si O O O O Si O O O O Si Si O O O Si O O O O O Si O O O O Si O O O O Si O O Si Si Si O O O Si O O Si O O O O O O Si Si O O O O O Si Si Si Si O Hf O O Hf O O O Hf Hf O O O Hf O Hf O Hf O O Hf O O O O Hf O O O O O Hf Hf O O Hf Hf O O Hf Hf O Hf O O Hf O O O O O O O O Hf O Hf O Hf O O O O O O Hf O O O Hf Hf Hf O Sn O Sn Sn Ag O O O O Sn Ag O Sn O O O Sn O O O", "tags": "001110000111110001010111100110010101011101101011111100110110000000000011112222222112121111212222121111112121222222222121111222211122121211112111111111111111111111111", "positions_angstrom": [[10.264, 2.8, 5.314], [2.263, 7.018, 6.859], [10.289, 2.134, 17.898], [9.052, 2.749, 11.343], [4.041, 8.962, 9.783], [3.798, 2.827, 8.104], [10.419, 5.594, 7.354], [8.931, 3.667, 5.823], [3.517, 6.931, 5.856], [3.832, 8.932, 14.446], [3.825, 0.063, 14.529], [3.722, 2.516, 9.715], [6.614, 5.608, 9.754], [6.328, 9.656, 10.718], [2.628, 7.058, 8.439], [5.298, 7.05, 7.68], [6.586, 6.3, 8.272], [8.392, 1.525, 12.118], [7.691, 7.498, 8.337], [2.245, 8.538, 14.41], [1.378, 5.684, 6.676], [8.085, 1.742, 16.062], [3.139, 1.477, 14.112], [9.026, 2.463, 9.74], [0.626, 0.281, 10.895], [4.754, 1.205, 6.162], [3.985, 2.627, 6.499], [4.608, 1.15, 10.008], [0.147, 2.743, 11.763], [5.816, 10.239, 8.133], [1.142, 0.468, 5.945], [2.098, 1.951, 15.278], [9.658, 3.0, 8.384], [2.294, 1.371, 12.704], [2.437, 2.69, 5.951], [10.471, 7.45, 14.994], [10.167, 6.987, 8.131], [3.554, 5.048, 11.625], [4.08, 3.864, 10.569], [4.306, 2.574, 13.978], [7.506, 3.908, 5.037], [1.587, 8.348, 10.428], [5.185, 10.141, 9.678], [3.308, 9.922, 7.255], [9.014, 6.458, 10.412], [5.055, 7.336, 6.092], [0.618, 9.542, 9.864], [9.085, 7.544, 9.17], [3.533, 6.492, 10.797], [8.278, 4.227, 11.526], [9.585, 8.948, 9.768], [0.706, 8.878, 14.857], [1.452, 8.335, 6.351], [1.031, 9.946, 8.351], [3.0, 7.713, 9.88], [2.201, 2.176, 10.158], [5.306, 8.948, 5.869], [10.481, 9.912, 13.838], [2.097, 4.773, 12.273], [5.923, 6.235, 5.227], [10.247, 4.506, 8.537], [1.723, 9.815, 6.929], [6.281, 4.722, 5.798], [6.855, 5.044, 7.287], [4.933, 3.802, 5.87], [8.547, 2.899, 7.206], [9.44, 5.187, 6.133], [0.447, 2.175, 7.799], [0.943, 2.064, 6.23], [4.836, 10.209, 6.827], [1.345, 1.654, 11.424], [7.667, 5.671, 11.011], [9.474, 10.098, 18.654], [0.781, 9.184, 18.665], [0.65, 6.419, 23.9], [0.644, 8.861, 23.961], [9.399, 2.473, 23.538], [2.395, 6.468, 21.941], [4.145, 6.418, 23.898], [2.396, 1.221, 21.957], [2.395, 7.714, 23.53], [3.986, 4.102, 18.387], [2.312, 0.197, 18.24], [9.396, 9.193, 22.148], [4.237, 7.925, 20.142], [5.898, 2.473, 23.539], [4.022, 0.102, 20.319], [5.823, 1.586, 19.835], [4.615, 5.186, 12.836], [2.445, 6.73, 19.86], [5.893, 6.472, 21.94], [9.257, 5.158, 18.331], [0.648, 5.056, 22.423], [2.396, 3.939, 22.142], [7.647, 8.861, 23.963], [0.647, 3.618, 23.957], [5.733, 3.008, 18.348], [9.396, 7.717, 23.531], [7.848, 2.578, 19.709], [0.358, 4.838, 16.358], [5.773, 8.194, 18.121], [5.964, 5.615, 18.096], [5.662, 0.177, 18.424], [9.454, 6.664, 19.831], [4.146, 10.308, 22.439], [0.752, 0.095, 20.31], [9.399, 6.469, 21.944], [0.698, 4.099, 18.468], [7.648, 10.309, 22.441], [5.898, 3.944, 22.144], [7.648, 1.176, 23.916], [2.397, 2.471, 23.539], [0.646, 10.308, 22.44], [9.4, 3.939, 22.14], [7.65, 5.055, 22.42], [0.65, 1.174, 23.916], [4.144, 8.859, 23.959], [9.516, 1.326, 19.793], [4.148, 1.173, 23.914], [0.591, 2.689, 20.12], [4.227, 5.37, 20.161], [4.585, 8.465, 13.084], [6.265, 5.563, 15.082], [5.898, 9.197, 22.152], [7.65, 3.618, 23.954], [5.897, 1.225, 21.957], [5.896, 7.715, 23.53], [7.769, 7.872, 19.708], [7.472, 9.598, 18.434], [7.29, 1.462, 14.679], [4.146, 5.055, 22.422], [2.395, 9.194, 22.148], [7.555, 5.347, 20.269], [9.397, 1.22, 21.958], [2.516, 8.108, 18.317], [7.645, 6.421, 23.894], [10.196, 7.52, 18.056], [2.331, 1.563, 19.848], [0.694, 7.884, 20.239], [2.342, 2.869, 18.16], [4.146, 3.616, 23.955], [7.45, 4.077, 18.431], [4.078, 9.37, 18.711], [5.964, 6.779, 19.839], [4.006, 4.478, 16.399], [5.981, 6.952, 16.436], [7.035, 6.653, 12.108], [4.775, 4.362, 14.614], [6.375, 8.504, 12.318], [1.346, 4.806, 14.363], [0.6, 5.324, 20.234], [7.934, 3.214, 16.702], [4.581, 8.256, 15.741], [2.312, 5.379, 18.396], [8.706, 0.392, 13.708], [0.414, 5.602, 11.287], [4.04, 2.639, 20.061], [9.668, 6.431, 16.486], [9.626, 1.482, 15.371], [7.912, 7.418, 16.62], [7.543, 0.126, 20.237], [0.811, 1.178, 16.494], [7.702, 9.221, 13.496], [7.79, 0.515, 17.062], [0.742, 9.652, 16.366]]}, "structure_after_r2SCAN": {"cell_angstrom": [10.5, 10.5, 29.0], "elements": "O Si O Si O O Si Si O Si O Si O O O O Si O O O O Si Si O O O Si O O O O O Si O O O O Si O O O O Si O O Si Si Si O O O Si O O Si O O O O O O Si Si O O O O O Si Si Si Si O Hf O O Hf O O O Hf Hf O O O Hf O Hf O Hf O O Hf O O O O Hf O O O O O Hf Hf O O Hf Hf O O Hf Hf O Hf O O Hf O O O O O O O O Hf O Hf O Hf O O O O O O Hf O O O Hf Hf Hf O Sn O Sn Sn Ag O O O O Sn Ag O Sn O O O Sn O O O", "tags": "001110000111110001010111100110010101011101101011111100110110000000000011112222222112121111212222121111112121222222222121111222211122121211112111111111111111111111111", "positions_angstrom": [[10.264, 2.8, 5.314], [2.263, 7.018, 6.859], [9.992, 2.337, 17.579], [8.963, 2.802, 11.303], [4.021, 8.979, 9.749], [3.798, 2.827, 8.104], [10.419, 5.594, 7.354], [8.931, 3.667, 5.823], [3.517, 6.931, 5.856], [3.53, 9.013, 14.185], [3.639, 0.12, 14.456], [3.669, 2.518, 9.697], [6.584, 5.642, 9.764], [6.304, 9.672, 10.69], [2.628, 7.058, 8.439], [5.298, 7.05, 7.68], [6.586, 6.3, 8.272], [8.21, 1.569, 11.951], [7.691, 7.498, 8.337], [1.931, 8.72, 14.072], [1.378, 5.684, 6.676], [7.872, 2.017, 15.798], [3.017, 1.552, 13.992], [8.97, 2.508, 9.712], [0.551, 0.326, 10.817], [4.754, 1.205, 6.162], [3.985, 2.627, 6.499], [4.534, 1.146, 10.002], [0.05, 2.757, 11.746], [5.816, 10.239, 8.133], [1.142, 0.468, 5.945], [1.923, 2.089, 15.07], [9.658, 3.0, 8.384], [2.229, 1.367, 12.578], [2.437, 2.69, 5.951], [10.172, 7.595, 14.674], [10.167, 6.987, 8.131], [3.538, 5.068, 11.535], [4.057, 3.865, 10.522], [4.21, 2.613, 13.84], [7.506, 3.908, 5.037], [1.569, 8.373, 10.426], [5.155, 10.162, 9.658], [3.308, 9.922, 7.255], [8.988, 6.482, 10.418], [5.055, 7.336, 6.092], [0.588, 9.551, 9.849], [9.08, 7.546, 9.163], [3.531, 6.519, 10.75], [8.224, 4.282, 11.532], [9.566, 8.954, 9.748], [0.393, 9.032, 14.542], [1.452, 8.335, 6.351], [1.031, 9.946, 8.351], [2.98, 7.744, 9.864], [2.123, 2.24, 10.102], [5.306, 8.948, 5.869], [10.132, 10.019, 13.513], [2.088, 4.783, 12.191], [5.923, 6.235, 5.227], [10.247, 4.506, 8.537], [1.723, 9.815, 6.929], [6.281, 4.722, 5.798], [6.855, 5.044, 7.287], [4.933, 3.802, 5.87], [8.547, 2.899, 7.206], [9.44, 5.187, 6.133], [0.447, 2.175, 7.799], [0.943, 2.064, 6.23], [4.836, 10.209, 6.827], [1.249, 1.694, 11.347], [7.629, 5.725, 11.02], [9.132, 10.289, 18.344], [0.429, 9.401, 18.321], [0.308, 6.679, 23.542], [0.302, 9.121, 23.604], [9.057, 2.733, 23.181], [2.053, 6.728, 21.583], [3.803, 6.678, 23.54], [2.054, 1.481, 21.599], [2.053, 7.974, 23.172], [3.661, 4.336, 18.08], [1.919, 0.474, 17.833], [9.054, 9.453, 21.79], [3.91, 8.174, 19.792], [5.556, 2.733, 23.181], [3.656, 0.343, 19.942], [5.501, 1.819, 19.468], [4.63, 5.236, 12.709], [2.103, 6.971, 19.508], [5.551, 6.732, 21.583], [8.912, 5.411, 17.995], [0.306, 5.316, 22.065], [2.054, 4.199, 21.784], [7.305, 9.121, 23.606], [0.305, 3.878, 23.6], [5.418, 3.241, 17.988], [9.054, 7.977, 23.174], [7.523, 2.822, 19.374], [0.031, 5.035, 16.077], [5.448, 8.432, 17.772], [5.627, 5.849, 17.798], [5.32, 0.413, 18.061], [9.12, 6.913, 19.489], [3.804, 10.567, 22.082], [0.431, 0.344, 19.949], [9.057, 6.729, 21.587], [0.368, 4.343, 18.119], [7.306, 10.569, 22.084], [5.556, 4.203, 21.786], [7.306, 1.436, 23.558], [2.055, 2.731, 23.182], [0.304, 10.568, 22.082], [9.058, 4.199, 21.782], [7.308, 5.315, 22.063], [0.308, 1.434, 23.558], [3.803, 9.119, 23.602], [9.181, 1.562, 19.438], [3.806, 1.433, 23.557], [0.25, 2.937, 19.796], [3.888, 5.62, 19.825], [4.31, 8.587, 12.82], [6.203, 5.614, 14.96], [5.556, 9.457, 21.794], [7.308, 3.878, 23.596], [5.555, 1.485, 21.599], [5.554, 7.975, 23.172], [7.435, 8.116, 19.368], [7.136, 9.833, 18.081], [7.047, 1.754, 14.433], [3.804, 5.315, 22.065], [2.054, 9.454, 21.791], [7.218, 5.592, 19.925], [9.055, 1.48, 21.601], [2.182, 8.36, 17.99], [7.303, 6.68, 23.536], [9.892, 7.722, 17.708], [1.984, 1.82, 19.507], [0.35, 8.13, 19.904], [2.013, 3.119, 17.828], [3.804, 3.876, 23.598], [7.123, 4.319, 18.117], [3.756, 9.595, 18.359], [5.635, 7.038, 19.51], [3.718, 4.702, 16.076], [5.709, 7.112, 16.142], [7.02, 6.739, 12.108], [4.745, 4.381, 14.458], [6.186, 8.518, 12.272], [1.237, 4.88, 14.236], [0.264, 5.576, 19.872], [7.714, 3.495, 16.404], [4.206, 8.207, 15.433], [1.992, 5.619, 18.049], [8.384, 0.5, 13.57], [0.387, 5.708, 11.339], [3.716, 2.88, 19.705], [9.325, 6.624, 16.158], [9.399, 1.648, 15.118], [7.605, 7.68, 16.313], [7.189, 0.369, 19.878], [0.596, 1.346, 16.255], [7.26, 9.377, 13.617], [7.509, 0.826, 16.814], [0.418, 9.815, 16.031]]}, "run_times": ["melt and quench of 2 cells with the learned potential PET-MAD, 64 runs (165 atoms): 2,189 to 5,012 s each on 4 vCPUs (AMD EPYC, Intel Xeon).", "r²SCAN relaxation, 127 runs (165 atoms): 136 to 1,533 s each on 16 vCPUs (AMD EPYC, Intel Xeon).", "HSE06 single point, 4 runs (165 atoms): 758 to 1,166 s each on 16 vCPUs (Intel Xeon)."]}